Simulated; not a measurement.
{"formula": "Nb3Ga2", "space_group": "P4/mbm", "property": "phonon-limited electrical resistivity", "method": {"name": "Harmonic phonons and their coupling to the electrons by linear response in r²SCAN, without spin–orbit coupling, and then the Boltzmann equation, whose result our own script scales to the converged plasma energy", "program": "dft", "known_error": "In our tests it gave 0.35 to 1.6 times the measured resistivities of 37 compounds, and typically 0.85 times."}, "notes": ["The mesh of phonons stands for a supercell 12 Å wide. The electrons' smearing of 0.4 eV, with which the phonons were calculated, can hide a weak charge-density wave. For the sums over the Fermi surface, the phonons and their coupling were interpolated onto a much denser mesh.", "The resistivity that is given without an axis is the inverse of the conductivity's mean over directions, the mean free path is a mean too, and the plasma energy a root mean square.", "In our tests on 20 superconductors, λ in r²SCAN was typically 1.5 times the value inferred from experiment."], "values": {"resistivity_300K_microohm_cm": 19, "resistivity_by_axis_300K_microohm_cm": {"a": 26, "c": 12}, "resistivity_rise_300K_percent_per_K": 0.37, "resistivity_77K_microohm_cm": 2.5, "resistivity_of_8nm_wire_along_best_of_three_axes_300K_microohm_cm": 24, "current_weighted_mean_free_path_300K_nm": 10, "drude_lifetime_300K_fs": 19, "electronic_thermal_conductivity_by_wiedemann_franz_300K_W_per_m_K": 39, "plasma_energy_eV": 3.7, "plasma_energy_by_axis_eV": {"a": 3.1, "c": 4.7}, "root_mean_square_fermi_speed_1e6_m_per_s": 0.49, "states_of_both_spins_at_fermi_level_per_eV_per_atom": 0.37, "electron_phonon_coupling_lambda": 0.22, "transport_electron_phonon_coupling": 0.23, "phonon_energy_below_which_half_of_the_transport_coupling_lies_meV": 19, "phonon_energy_below_which_half_of_the_resistivity_at_77K_lies_meV": 16}, "structure": {"cell": {"a": 6.904, "c": 3.511}, "sites": [["Nb", "2a", 0, 0, 0], ["Nb", "4h", 0.1758, 0.6758, 0.5], ["Ga", "4g", 0.3746, 0.8746, 0]], "relaxed_in": "r²SCAN", "starting_structure": "a measured one from the Crystallography Open Database"}, "ground_state": {"method": "r²SCAN", "program": "dft", "energy_above_hull_meV_per_atom": 0, "magnetic_order": "none"}, "notes_on_the_results": {"notes": ["In μΩ cm, the resistivity is 1207 times the transport coupling, λ_tr, over the square of the plasma energy in eV, times 0.94 for how fully 300 K excites the phonons, and times 0.97 for the rest: the current favours the states that scatter least, and the bands change within kT of the Fermi level. The rise with temperature and the value at 77 K are by Ziman's formula, which at 77 K lay 10 to 80% above the full Boltzmann equation in our tests.", "The wire is a square one along c, the best of three directions at right angles, whose walls scatter every electron diffusely. Wires in other directions may differ: in our two tests on cubic metals, they gave up to 7% more in NiAl, and about twice as much in ReO₃.", "The mean free path isn't scaled to the converged plasma energy, and its convergence with the mesh for the Fermi surface wasn't checked. With an eighth of the points on the mesh for the Fermi surface, the resistivity comes out 2% higher, and changes by up to 4% along single directions, and the wire's differs by 4%. The full mesh's density of states is within 3% of the converged one. The phonons' own mesh wasn't refined. At q = (0.5, 0, 0) and q = (0.5, 0, 0.5) in the reciprocal axes of the cell that is given, where a distortion would double the primitive cell, the phonons are merely interpolated, so an instability there could be missed."]}, "run_times": {"this_property": ["r²SCAN single point, 2 runs (10 atoms): 6 s (72 k-points) and 14 s (504 k-points) on 4 vCPUs (AMD EPYC).", "r²SCAN relaxation (10 atoms, 216 k-points, 3 steps): 15 s on 4 vCPUs (AMD EPYC).", "r²SCAN DFPT electron–phonon coupling with its ground state, Boltzmann resistivity and Eliashberg equations (10 atoms, 216 k-points, 8-point q-mesh, 4,096-point fine k- and q-mesh): 24 min on 60 vCPUs (Intel Xeon).", "Together these used 24 vCPU-hours."]}}